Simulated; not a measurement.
{"formula": "Ru2CrSi", "space_group": "P4/mmm", "property": "relaxed structure and formation energy", "method": {"name": "r²SCAN", "program": "dft", "known_error": "On magnetic metals in our tests, it missed measured formation enthalpies by 0.08 eV per atom and volumes by 2% on average. Its competing phases and elements may have used any of our builds. Put on one zero, their energies agreed within 0.13 meV per atom in nine of ten, but about one magnetic run in fifty ended in another state."}, "notes": ["A learned potential took the relaxation's first steps, and DFT finished it. No distortion of lower symmetry was looked for, except any that an order of spins or orbitals brings, so the crystal may be unstable against one.", "The hull is built from a list of measured and predicted phases of these elements, in the same method. Most of those were relaxed by a learned potential and then loosely by DFT, which in a few left the potential's cell as it was.", "In our tests the cohesive energies of 22 transition metals missed by 0.4 eV per atom on average, and a compound carries its elements' errors in proportion.", "The states at the Fermi level are averaged over about 0.1 eV.", "The formation energy is relative to hcp Ru, antiferromagnetic bcc Cr and diamond Si.", "r²SCAN puts the magnetic metals Cr, Fe and Co too low in energy beside many of their compounds, so one that has been made can seem unstable, most of all where that element is among its competing phases. In our tests, the formation energies of CoSb, Co₂P, Zr₂Co, HfCo₂, FeGe, FeSi and Cr₃Si lay about 0.1 to 0.2 eV per atom above measured ones, but those of Pt's alloys with Cr or Fe (CrPt₃, FePt, FePt₃ and Fe₃Pt) lay about as far below.", "r²SCAN can give a metal moments that are too large, or that the real one lacks, and can choose the wrong order."], "structure": {"cell": {"a": 4.164, "c": 2.951}, "sites": [["Ru", "2e", 0, 0.5, 0.5], ["Cr", "1a", 0, 0, 0], ["Si", "1c", 0.5, 0.5, 0]], "relaxed_in": "r²SCAN", "before_relaxation": {"source": "a calculated one from the Open Quantum Materials Database", "space_group": "P4/mmm", "cell": {"a": 4.192, "c": 2.953}, "sites": [["Ru", "2e", 0, 0.5, 0.5], ["Cr", "1a", 0, 0, 0], ["Si", "1c", 0.5, 0.5, 0]]}}, "values": {"formation_energy_eV_per_atom": -0.416, "energy_above_hull_meV_per_atom": 103, "cohesive_energy_eV_per_atom": 5.6, "band_gap_eV": 0.0, "states_at_fermi_level_per_eV_per_atom": 0.27, "unenhanced_sommerfeld_coefficient_mJ_per_K2_per_mol_of_atoms": 0.64, "density_g_per_cm3": 9.16, "volume_Å3_per_atom": 12.79, "magnetic_order": "antiferromagnetic", "kind_of_order_is_decided_in_this_method": true, "net_moment_μB_per_formula_unit": 0.0, "dimensions_of_bonding": 3, "is_polar": false, "nearest_neighbours_Å": {"Ru–Cr": 2.55, "Ru–Si": 2.55}, "neighbours": {"Ru": "4 Cr at 2.55 Å, 4 Si at 2.55 Å and 6 Ru (4 at 2.94 and 2 at 2.95 Å)", "Cr": "8 Ru at 2.55 Å, 4 Si at 2.94 Å and 2 Cr at 2.95 Å", "Si": "8 Ru at 2.55 Å, 4 Cr at 2.94 Å and 2 Si at 2.95 Å"}, "lowest_mixture_of_other_formulas": [{"formula": "RuSi", "space_group": "P2_13", "share_of_atoms": 0.5, "formation_energy_eV_per_atom": -0.66, "structure_is_from": "the Materials Project"}, {"formula": "Cr", "share_of_atoms": 0.25}, {"formula": "Ru", "share_of_atoms": 0.25}], "energy_above_that_mixture_meV_per_atom": -86}, "notes_on_the_results": {"notes": ["The crystal lies 103 meV per atom above another structure of this formula, one from the Materials Project in space group Fm-3m. That structure has a formation energy of −0.519 eV per atom and 12.7 Å³ per atom, and is listed with 4 atoms in its primitive cell. On its own mesh of k-points, that structure's gap is 0.3 eV in r²SCAN (a full calculation may find another magnetic order, and a gap that differs by about 1 eV).", "Its electrons could fill whole bands, but these overlap the next by at least 1.14 eV."]}, "run_times": {"relaxation_and_ground_state": ["The learned potential PET-OMat, first guess at the structure, which DFT may not use (4 atoms): 10 s on 4 vCPUs (AMD EPYC).", "r²SCAN single point, 12 runs: from 4 s (4 atoms, 882 k-points, light settings) to 31 s (8 atoms, 864 k-points, spin-polarised) on 4 vCPUs (Intel Xeon), summing to 2.5 min.", "r²SCAN single point, 3 runs (16 atoms, spin-polarised, light settings): from 6 s (256 k-points) to 11 s (245 k-points) on 16 vCPUs, summing to 28 s.", "r²SCAN relaxation (4 atoms, 784 k-points, spin-polarised, 5 steps): 14 s on 4 vCPUs (Intel Xeon).", "r²SCAN relaxation, 2 runs (spin-polarised, 5 steps): 6 s (8 atoms, 8×8×8 k-mesh) and 8 s (4 atoms, 4,032 k-points) on 16 vCPUs (AMD EPYC).", "r²SCAN single point with band energies (8 atoms, 864 k-points, bands at 215 k-points, spin-polarised): 6 s on 16 vCPUs (AMD EPYC).", "Together these used 25 vCPU-minutes."]}}